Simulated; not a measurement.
{"material": "amorphous In₄₂Zn₃₃Sn₂₅ oxide", "family": "amorphous oxide semiconductors", "design": {"base": "In", "second": "Zn", "second_percent": 33, "third": "Sn", "third_percent": 25, "fourth": null, "fourth_percent": 0}, "nominal_atomic_percent": {"In": 17.07, "O": 59.35, "Sn": 10.16, "Zn": 13.41}, "method": "One cell of this glass, which learned potentials quenched from the melt and DFT then relaxed. One cell's values scatter about the glass's. Springs kept the hot anions from pairing. So fast a quench leaves more disorder than a real glass has, and the composition may really crystallise or unmix. VASP then calculated the cells in r²SCAN+rVV10 at one k-point, without spin. A cell counts as relaxed if no force is over 0.15 eV/Å. A learned potential proposes how the ions follow a strain or a field, and directions in which it slides are pinned. That can leave one cell's modulus a fifth too high. The moduli are Voigt's averages, an upper bound. Neighbours are counted within 1.32 times the cation's usual distance to its three nearest anions, and their means are over the cations. The mean bond length averages each kind of bond's median. The formation energy is from the elements' crystals and molecules, whose runs had their own cutoff and k-meshes, with no correction. The electrons' responses are plain r²SCAN's. ε∞ is from our DFT code, by perturbation theory on a 3×3×3 mesh, with the cells as VASP had relaxed them. The ions' part of κ is VASP's, with Born charges from a finite field at one k-point. The spectrum is VASP's, of independent electrons on a 3×3×3 mesh, with the empty bands raised by HSE06's shift. Tauc's line is fitted where α is 30,000 to 200,000 per cm, and no gap is given where it ends well below the cells' lowest transitions. The index is at 633 nm, from our DFT code's ε∞, with that spectrum's dispersion.", "check_against_measurements": {"summary": "Against measurements on dense films and bulk glasses of oxides and oxynitrides, this method's mean error, and its root-mean-square error in a change, were: density 1% low and 5% (45 cases); Young's modulus 18% low and 21% (29 cases); index 1% high and 3% (34 cases); dielectric constant κ 3% low and 37% (76 cases); Tauc gap 13% low and 23% (31 cases, and 1 with no value). Over amorphous materials of all sorts, they were 1% high and 2% for 50 bond lengths, and 1% high and 13% for 53 coordination numbers. No formation energy or thermal conductivity was compared. Those cases had ε∞ from VASP's finite field at one k-point, so the index and κ with our DFT code's ε∞ haven't been compared with measurements.", "properties": {"density": {"bar": "met", "least_change_taken_as_resolved": "12%"}, "Young's modulus": {"bar": "missed, with an error in a change of 21% (23% among films), against a bar of 11% and 64% for predicting no change", "least_change_taken_as_resolved": "26%"}, "refractive index": {"bar": "missed, with an error in a change of 4.1% among films, against a bar of 3.5% and 19% for predicting no change", "least_change_taken_as_resolved": "7%"}, "dielectric constant κ": {"bar": "missed, with an error in a change of 37% (45% among films), against a bar of 15% and 90% for predicting no change", "least_change_taken_as_resolved": "57%"}, "mean bond length": {"bar": "missed, with an error in a change of 2.7% among films, against a bar of 2% and 22% for predicting no change", "least_change_taken_as_resolved": "4%"}, "mean coordination number": {"bar": "missed, with an error in a change of 13% (15% among films), against a bar of 10% and 69% for predicting no change", "least_change_taken_as_resolved": "17%"}}}, "atoms_in_the_cell": {"In": 18, "O": 61, "Sn": 10, "Zn": 14}, "density_g_per_cm3": 6.475, "youngs_modulus_gpa": 105.845, "mean_coordination": 5.167, "mean_bond_length_angstrom": 2.077, "formation_energy_ev_per_atom": -1.714, "static_dielectric_constant": 16.679, "refractive_index": 2.202, "bulk_modulus_gpa": 118.036, "shear_modulus_gpa": 39.186, "electronic_dielectric_constant": 4.481, "hse06_gap_between_levels_at_gamma_ev": 1.923, "failures": [], "structure_from_the_learned_potential": {"cubic_cell_side_angstrom": 10.975, "positions_angstrom": {"In": [[6.01, 0.323, 1.911], [10.692, 8.181, 4.219], [10.102, 1.885, 5.713], [5.193, 4.02, 3.065], [0.846, 3.05, 2.626], [1.654, 5.62, 9.825], [3.055, 8.755, 9.154], [0.958, 7.323, 6.916], [0.343, 10.207, 7.607], [5.957, 1.436, 5.187], [3.358, 3.21, 0.368], [8.054, 0.768, 7.665], [9.193, 0.276, 10.63], [10.799, 8.251, 10.684], [8.569, 2.451, 2.59], [7.078, 8.896, 9.844], [4.692, 6.535, 0.769], [5.928, 8.921, 6.754]], "O": [[7.014, 8.257, 5.026], [10.058, 7.021, 5.835], [5.166, 9.566, 8.605], [7.317, 0.939, 3.561], [0.946, 7.396, 2.71], [7.849, 4.582, 10.538], [8.048, 5.334, 5.033], [2.957, 4.42, 6.717], [0.496, 4.915, 3.717], [6.623, 1.414, 9.078], [4.359, 10.2, 2.867], [10.034, 3.807, 1.702], [3.83, 0.346, 5.444], [2.21, 4.541, 1.74], [2.479, 10.152, 7.598], [6.214, 7.04, 10.348], [3.05, 7.398, 7.543], [7.815, 1.581, 0.796], [7.203, 3.946, 2.824], [4.389, 8.232, 5.333], [4.9, 4.483, 1.065], [2.066, 6.65, 5.165], [1.199, 9.39, 0.744], [2.412, 1.562, 1.761], [3.256, 10.524, 10.392], [4.038, 5.28, 4.204], [10.906, 6.226, 0.11], [9.767, 0.038, 6.535], [3.025, 7.137, 10.544], [4.021, 1.741, 8.374], [1.831, 2.094, 10.336], [6.784, 10.741, 6.169], [8.049, 2.23, 6.097], [7.245, 7.632, 7.906], [10.636, 3.827, 6.227], [0.008, 3.996, 9.602], [10.675, 0.776, 1.117], [0.637, 5.772, 8.068], [10.27, 1.823, 3.657], [9.191, 6.935, 2.832], [0.886, 9.101, 5.775], [5.501, 3.166, 6.222], [6.08, 6.736, 2.487], [0.687, 8.475, 8.818], [1.965, 2.38, 4.334], [3.615, 7.496, 2.484], [0.263, 0.139, 9.554], [3.221, 4.308, 9.547], [9.528, 9.712, 3.496], [1.643, 10.387, 3.428], [6.066, 10.312, 0.049], [6.869, 9.436, 2.639], [5.335, 5.629, 7.294], [5.831, 4.036, 9.216], [8.214, 5.062, 7.702], [4.833, 1.957, 3.324], [8.948, 9.032, 0.278], [8.455, 10.161, 8.972], [9.289, 1.924, 9.124], [1.058, 1.755, 7.193], [5.083, 1.88, 0.245]], "Sn": [[0.322, 2.148, 9.033], [4.947, 0.408, 9.675], [2.284, 5.953, 3.282], [3.799, 6.204, 6.105], [1.554, 0.321, 0.271], [5.38, 8.348, 3.475], [6.793, 5.794, 8.881], [6.825, 2.855, 10.503], [4.377, 3.69, 7.907], [3.102, 0.826, 3.593]], "Zn": [[10.01, 5.203, 4.98], [1.569, 3.482, 5.877], [7.647, 5.814, 3.18], [7.842, 10.116, 4.447], [7.287, 4.022, 6.244], [2.901, 0.973, 7.057], [8.488, 8.567, 2.094], [2.831, 9.455, 5.745], [10.826, 0.034, 2.925], [9.688, 4.483, 10.907], [10.59, 5.851, 2.053], [8.104, 6.949, 6.175], [2.277, 8.901, 2.26], [10.059, 4.74, 7.94]]}}, "structure_relaxed_by_dft": {"cubic_cell_side_angstrom": 10.968, "positions_angstrom": {"In": [[6.016, 0.317, 1.914], [10.688, 8.17, 4.214], [10.097, 1.872, 5.712], [5.203, 4.027, 3.062], [0.848, 3.047, 2.63], [1.652, 5.618, 9.814], [3.053, 8.754, 9.147], [0.949, 7.314, 6.913], [0.337, 10.206, 7.595], [5.953, 1.439, 5.18], [3.348, 3.208, 0.371], [8.033, 0.773, 7.659], [9.178, 0.286, 10.615], [10.795, 8.247, 10.684], [8.576, 2.441, 2.591], [7.078, 8.887, 9.846], [4.688, 6.523, 0.766], [5.923, 8.914, 6.754]], "O": [[7.006, 8.244, 5.03], [10.051, 7.004, 5.825], [5.157, 9.564, 8.601], [7.315, 0.941, 3.556], [0.951, 7.392, 2.703], [7.836, 4.6, 10.532], [8.035, 5.321, 5.019], [2.952, 4.425, 6.718], [0.517, 4.898, 3.734], [6.624, 1.43, 9.096], [4.361, 10.197, 2.872], [10.037, 3.812, 1.704], [3.836, 0.341, 5.438], [2.219, 4.545, 1.741], [2.473, 10.146, 7.596], [6.193, 7.038, 10.339], [3.044, 7.386, 7.549], [7.809, 1.59, 0.796], [7.21, 3.939, 2.786], [4.383, 8.222, 5.328], [4.919, 4.466, 1.046], [2.065, 6.654, 5.162], [1.198, 9.389, 0.751], [2.4, 1.566, 1.763], [3.251, 10.521, 10.389], [4.04, 5.279, 4.204], [10.894, 6.22, 0.106], [9.741, 0.024, 6.526], [3.023, 7.132, 10.538], [4.024, 1.737, 8.368], [1.833, 2.091, 10.325], [6.767, 10.735, 6.17], [8.041, 2.222, 6.078], [7.253, 7.636, 7.914], [10.617, 3.814, 6.226], [0.014, 3.987, 9.606], [10.656, 0.786, 1.114], [0.644, 5.749, 8.051], [10.272, 1.821, 3.659], [9.201, 6.936, 2.829], [0.88, 9.095, 5.768], [5.491, 3.162, 6.222], [6.07, 6.71, 2.491], [0.678, 8.467, 8.813], [1.966, 2.373, 4.336], [3.62, 7.492, 2.483], [0.257, 0.132, 9.552], [3.215, 4.302, 9.539], [9.521, 9.707, 3.501], [1.65, 10.382, 3.431], [6.06, 10.296, 0.057], [6.861, 9.421, 2.638], [5.34, 5.64, 7.284], [5.825, 4.043, 9.204], [8.203, 5.067, 7.693], [4.831, 1.964, 3.321], [8.94, 9.029, 0.273], [8.437, 10.161, 8.965], [9.29, 1.923, 9.091], [1.05, 1.743, 7.175], [5.066, 1.874, 0.26]], "Sn": [[0.327, 2.145, 9.017], [4.947, 0.407, 9.674], [2.291, 5.957, 3.281], [3.8, 6.205, 6.103], [1.548, 0.323, 0.271], [5.381, 8.334, 3.476], [6.782, 5.798, 8.869], [6.787, 2.88, 10.532], [4.37, 3.683, 7.901], [3.107, 0.83, 3.591]], "Zn": [[9.997, 5.185, 4.972], [1.561, 3.5, 5.866], [7.659, 5.808, 3.161], [7.849, 10.115, 4.463], [7.284, 4.013, 6.235], [2.907, 0.969, 7.046], [8.483, 8.567, 2.091], [2.825, 9.454, 5.731], [10.824, 0.03, 2.924], [9.676, 4.494, 10.899], [10.592, 5.839, 2.053], [8.105, 6.938, 6.179], [2.289, 8.899, 2.258], [10.042, 4.729, 7.941]]}}, "run_times": ["r²SCAN response to a field in our DFT code, 4 runs (96 to 103 atoms): 27 to 31 s each on one H100."]}